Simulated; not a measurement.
{"formula": "K2FeF5·H2O", "space_group": "C2/c", "property": "lattice thermal conductivity", "of": {"temperature_K": 300}, "method": {"name": "harmonic phonons by finite displacements in r²SCAN+U", "program": "Our DFT code for the forces and phonopy 4.13 for the interpolation, with our own scripts for the force constants and sums", "known_error": "In our tests of r²SCAN, 11 of 136 crystals with a measured structure had an imaginary mode, and in 7 crystals whose lowest mode was at 20i to 73i cm⁻¹, VASP's lay within 9 cm⁻¹ of it."}, "notes": ["The remaining notes are on the crystal's structure and ground state.", "In our tests on five chlorides and bromides, the gap in r²SCAN with a U was up to 1.5 eV too narrow. We have tested no fluoride, whose gap may be several eV too narrow.", "r²SCAN+U can choose the wrong magnetic order, or give one to a crystal that really has none."], "caution": "Some of these results are doubtful; see the notes after them.", "values": {"conductivity_W_per_m_K": null}, "structure": {"cell": {"a": 9.714, "b": 7.879, "c": 7.868, "beta": 97.92}, "sites": [["K", "8f", 0.2027, 0.004, 0.0381], ["Fe", "4e", 0, 0.2958, 0.25], ["O", "4e", 0, 0.5581, 0.25], ["H", "8f", 0.0293, 0.3729, 0.6564], ["F", "4e", 0, 0.0512, 0.25], ["F", "8f", 0.0793, 0.2959, 0.4911], ["F", "8f", 0.1843, 0.3063, 0.1871]], "relaxed_in": "r²SCAN+U (U = 2.5 eV on Fe)", "starting_structure": "a calculated one from the Materials Project"}, "ground_state": {"method": "r²SCAN+U", "program": "our DFT code", "energy_above_hull_meV_per_atom": 2, "magnetic_order": "antiferromagnetic"}, "notes_on_the_results": {"notes": ["No conductivity was calculated, since the Boltzmann equation needs every phonon to be real.", "There are imaginary modes at 4 of the 6 wavevectors that were calculated. The lowest calculated mode is 30i cm⁻¹ at Γ. It has 62% of its kinetic energy on O, 20% on F and 12% on Fe. O moves furthest. So the crystal would distort at 0 K, unless zero-point motion prevents it. Heat can make such a structure stable, which harmonic phonons can't show."]}, "run_times": {"this_property": ["Our DFT code, r²SCAN+U single point (22 atoms, 32 k-points, spin-polarised): 40 s on 4 vCPUs (AMD EPYC).", "Our DFT code, r²SCAN+U single point, 154 runs (spin-polarised): from 10 s (22 atoms, 32 k-points) to 41 s (44 atoms, 16 k-points) on 16 vCPUs, summing to 57 min.", "Our DFT code, PBEsol+U single point (22 atoms, 32 k-points, spin-polarised): 23 s on 4 vCPUs (AMD EPYC).", "Our DFT code, PBEsol+U single point (22 atoms, 147 k-points, spin-polarised): 22 s on 16 vCPUs (AMD EPYC).", "Our DFT code, PBEsol+U relaxation (22 atoms, 32 k-points, spin-polarised, 7 steps): 19 s on 16 vCPUs (AMD EPYC).", "Our DFT code, PBEsol+U single point with band energies, 2 runs (22 atoms, 147 k-points, spin-polarised): 37 s (bands at 85 k-points) and 37 s (bands at 59 k-points) on 16 vCPUs (AMD EPYC).", "Our DFT code, PBEsol+U DFPT permittivity and Born charges with their ground state (22 atoms, 36 k-points, further k-points of its own for the field's response, spin-polarised): 32 s on 16 vCPUs (AMD EPYC).", "phonopy, phonon spectrum and thermal properties from given force constants (22 atoms): 7 s on 4 vCPUs (AMD EPYC).", "phonopy, phonon density of states from given force constants (22 atoms): 3 s on 4 vCPUs (AMD EPYC).", "Together these used 16 vCPU-hours."]}}